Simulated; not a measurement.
{"property": "hyperfine couplings of a paramagnetic defect, as ESR and ENDOR would see them", "host": "monoclinic HfO₂", "formula": "HfO2", "defect": "Si on a site of Hf next to an interstitial N", "symbol": "Si_Hf–N_i", "charge": 0, "spin_S": "1/2", "method": "Every coupling is calculated by DFT, and not measured, in the plane-wave PAW program VASP 6.6.1 (a patched build), with the tensors as in Szász, Hornos, Marsman and Gali (Phys. Rev. B 88, 075202). Each is under its method's name: the screened hybrid HSE06; DD-PBE0, an unscreened hybrid with a share of 1/ε∞ = 0.22 of exact exchange (with ε∞ from r²SCAN in our DFT code); the meta-GGA r²SCAN; or the GGA PBEsol. With less exact exchange a trapped carrier tends to spread further. The cell has 144 sites, on r²SCAN's lattice from our DFT code, with the Γ point alone, a cutoff of 400 eV and the PAW files Hf_sv, N, O and Si_GW. The starting structure and the spin came from an earlier search over sites, shapes and spins, in r²SCAN and HSE06 in our DFT code. HSE06 relaxed it at that spin, aiming at forces under 0.05 eV/Å. Each method was then made self-consistent at that one structure and spin, from HSE06's orbitals. The contact term includes VASP's perturbative term for the core's polarisation at N and O, which VASP finds with a GGA's potential in every method. It leaves out the frozen core's polarisation at Hf and Si. No quadrupole coupling is given for Hf, as the field gradient there depends too much on the PAW file or on spin–orbit coupling. The calculation is scalar-relativistic, with no spin–orbit coupling, and so has no g shift and no orbital term. It has no vibrations either. Nuclear spins, moments and abundances are from EasySpin's table, after Stone (IAEA INDC(NDS)-0658 and 0650).", "lab_check": "For nuclei other than transition-metal guests' own, the method passed its check against 73 measured couplings of 45 centres: HSE06's median error in a coupling's size was 7%, with 65 within 30%. DD-PBE0's was 7%, r²SCAN's 10% and PBEsol's 19%. HSE06's median error in 16 measured quadrupole couplings' sizes was 8%, and 58 of 71 centres had the point group of their source's model. Signs weren't checked, and many of the measured values were read from abstracts or from others' tables. Another 8 measured centres have no finished calculation.", "known_error": "In tests in HSE06 on a few centres, the largest coupling of the atom with the most spin changed by up to 7% in a cell twice as large (5 centres, in SiC, AlN, Si₃N₄ and HfO₂), by up to 3% with a higher cutoff and finer grids (9 centres), and by under 1% when relaxed further (10). In the first two of those tests, weaker couplings changed by up to 11% and 6%. All of those were at the Γ point. For five more centres in smaller cells of InGaZnO₄, In₂O₃ and ZnO, three of them at a mean-value point, the higher cutoff and finer grids changed none by over 4%. In narrower gaps the spin reaches further, and the errors are larger: for Se⁺ in Si, in PBEsol, 512 sites on a mesh changed the nearest Si's coupling by about 20%, and a weaker one by over a factor of two. Each PAW file was tested on a few small radicals or free ions, against all-electron X2C in PySCF in the same functional, with the coupling's operator by our own code. Each isotope below has VASP's error in a for the worst test with s-like spin, and for the worst with pure p or d spin, whose a comes from polarisation alone, where there was such a test. Those errors are percentages of the all-electron HSE06 value, and a positive one lies on the side away from zero. With p or d spin, much of r²SCAN's and PBEsol's difference from HSE06 in a is this error in the core's treatment, so b and the atoms' spins compare the functionals more fairly. The field gradients weren't tested in that way. Quadrupole couplings of B, Zn, Ga, Ge and In may be somewhat off. Searching 61 defects again, with three times the random moves, found a lower state at 7 of their 183 stable charges (4%).", "definitions": "Couplings are for H = S·A·I, with the state's whole spin S, and include the sign of the isotope's magnetic moment. The isotropic part a is the contact term. The axial part b is half of the dipolar principal value of largest size, so an axial tensor has a + 2b along its axis and a − b across it. At g = 2, 28.0 MHz splits a line by 1 mT. Vzz is the electric field gradient's principal value of largest size, and η is |Vxx − Vyy|/|Vzz|. In the methods other than HSE06, b and Vzz are from the principal values whose axes lie nearest to HSE06's. An atom's spin is the net spin, in electrons, of all the space that is nearer to it than to any other atom, so a vacancy's is shared among its neighbours. The parts by angular momentum are those within its PAW sphere, which misses much of a diffuse orbital and can take in some of a neighbour's. Places are in Å from the defect's middle. They and the axes are in the Cartesian frame of the primitive cell below. A small v is a vacancy.", "notes": ["In the search this charge was never the lowest, at any Fermi level in the gap, so it would be seen only out of equilibrium, as after light or irradiation."], "structure_in_HSE06": {"in_words": "One Si lies 0.50 Å from a 7-fold site of Hf, with 4 O at 1.68 to 1.85 Å and 1 N at 1.87 Å. One N lies 0.89 Å from a 4-fold site of O, with 1 O at 1.33 Å, 1 Si at 1.87 Å and 2 Hf at 2.32 to 2.77 Å. Those two atoms are 1.87 Å apart. Of the host's other atoms, these have drawn apart: Hf–O from 2.25 to 2.96 Å.", "atoms_as_element_x_y_z_spin": ["Si 0.42 -0.45 0.70 0.00", "N -0.42 0.45 -0.70 0.72", "O -0.28 1.77 -0.61 0.18", "O 1.15 -1.66 -0.20 0.01", "O 0.91 -0.88 2.29 0.00", "O 1.70 0.78 0.77 0.00", "O -1.16 -1.23 1.25 0.01", "Hf -1.72 0.10 -2.59 0.00", "O -1.27 -1.62 -1.51 0.01", "O -1.12 1.47 1.78 0.00", "Hf -2.17 2.44 0.13 0.01", "O -2.76 1.70 -1.77 0.01", "O -0.16 1.37 -3.47 0.00"]}, "spin_on_all_atoms_by_element": {"HSE06": {"Hf": 0.02, "N": 0.72, "O": 0.26, "Si": 0.0}, "DD-PBE0": {"Hf": 0.02, "N": 0.71, "O": 0.26, "Si": 0.0}, "r²SCAN": {"Hf": 0.03, "N": 0.71, "O": 0.27, "Si": -0.01}, "PBEsol": {"Hf": 0.04, "N": 0.64, "O": 0.32, "Si": 0.0}}, "isotopes": {"¹⁴N": {"I": "1", "γ/2π_MHz/T": 3.078, "Q_barn": 0.02044, "natural_abundance_percent": 99.632, "tests_on_radicals": {"with s-like spin": {"all_electron_a_in_HSE06_MHz": 127, "VASP's_error_percent": {"HSE06": 2, "r²SCAN": 13, "PBEsol": 5}}, "with pure p spin": {"all_electron_a_in_HSE06_MHz": 26.2, "VASP's_error_percent": {"HSE06": 6, "r²SCAN": 67, "PBEsol": 22}}, "VASP's_error_in_b_in_HSE06_percent": 3}}, "²⁹Si": {"I": "1/2", "γ/2π_MHz/T": -8.465, "natural_abundance_percent": 4.6832, "tests_on_radicals": {"with s-like spin": {"all_electron_a_in_HSE06_MHz": -416, "VASP's_error_percent": {"HSE06": 1, "r²SCAN": -5, "PBEsol": 2}}, "with pure p spin": {"all_electron_a_in_HSE06_MHz": -145, "VASP's_error_percent": {"HSE06": 3, "r²SCAN": -15, "PBEsol": 8}}, "VASP's_error_in_b_in_HSE06_percent": -1}}, "¹⁷O": {"I": "5/2", "γ/2π_MHz/T": -5.774, "Q_barn": -0.0256, "natural_abundance_percent": 0.038, "tests_on_radicals": {"with s-like spin": {"all_electron_a_in_HSE06_MHz": -275, "VASP's_error_percent": {"HSE06": 3, "r²SCAN": 15, "PBEsol": 6}}, "with pure p spin": {"all_electron_a_in_HSE06_MHz": -58.8, "VASP's_error_percent": {"HSE06": 5, "r²SCAN": 69, "PBEsol": 19}}, "VASP's_error_in_b_in_HSE06_percent": 2}}, "¹⁷⁷Hf": {"I": "7/2", "γ/2π_MHz/T": 1.728, "Q_barn": 3.37, "natural_abundance_percent": 18.6, "tests_on_radicals": {"with pure d spin": "none", "with s-like spin": {"all_electron_a_in_HSE06_MHz": 511, "VASP's_error_percent": {"HSE06": 10, "r²SCAN": 10, "PBEsol": 12}}, "VASP's_error_in_b_in_HSE06_percent": -7}}}, "about_the_shells": "No symmetry was imposed on the runs. The approximate point group has those of the crystal's operations that keep the nearby atoms within 0.07 Å (0.2 Å in a flexible network, if its bonds match), and the main spins and their couplings within 15%, in HSE06 or on a mesh if one was run. Spins and tensors are averaged over it, since the supercell and its k-point often have less symmetry than the defect. Where they split like nuclei by more than that, the group found is too low. A shell is the nuclei of one element that lie about as far from the defect's middle and whose principal values match within about 5% of the largest, by symmetry or by chance. Its values are their mean, and its place, neighbours and axis are those of one of them. Only the defect's own atoms, those with the most spin and the most strongly coupled are given, and none that lies nearly as close to the defect's image in the next cell. The values are for one frozen structure, whose spin can be gathered on fewer atoms than ESR finds. A real centre that hops or tunnels between like distortions shows their average, and one on another of the host's sites may differ.", "approximate_point_group": "C1", "shells": [{"nucleus": "¹⁴N", "count": 1, "role": "the defect's own and the one with the most spin in HSE06", "place_Å": "-0.42 0.45 -0.70", "neighbours": "1 O at 1.33 Å, 1 Si at 1.87 Å and 2 Hf at 2.32 to 2.77 Å", "spin_on_each_atom": {"HSE06": 0.721, "DD-PBE0": 0.714, "r²SCAN": 0.706, "PBEsol": 0.642}, "spin_in_its_sphere_in_HSE06": {"s": 0.019, "p": 0.48}, "isotropic_a_MHz": {"HSE06": 28.6, "DD-PBE0": 27.0, "r²SCAN": 49.9, "PBEsol": 17.4}, "core's_part_of_a_in_HSE06_MHz": -37.5, "axial_b_MHz": {"HSE06": 37.7, "DD-PBE0": 37.4, "r²SCAN": 37.8, "PBEsol": 33.0}, "principal_values_in_HSE06_MHz": [104, -10.2, -8.03], "axis_of_b_in_HSE06": "0.87 -0.06 -0.49", "quadrupole_coupling_eQVzz/h_MHz": {"HSE06": -5.23, "DD-PBE0": -5.21, "r²SCAN": -5.25, "PBEsol": -4.82}, "η_in_HSE06": 0.55}, {"nucleus": "²⁹Si", "count": 1, "role": "the defect's own", "place_Å": "0.42 -0.45 0.70", "from_the_nearest_atom_with_the_most_spin_Å": 1.87, "neighbours": "4 O at 1.68 to 1.85 Å and 1 N at 1.87 Å", "spin_on_each_atom": {"HSE06": -0.003, "DD-PBE0": -0.003, "r²SCAN": -0.005, "PBEsol": -0.001}, "spin_in_its_sphere_in_HSE06": {"s": -0.004, "p": -0.006, "d": 0.002}, "isotropic_a_MHz": {"HSE06": 32.7, "DD-PBE0": 32.0, "r²SCAN": 34.5, "PBEsol": 29.1}, "axial_b_MHz": {"HSE06": 0.62, "DD-PBE0": 0.6, "r²SCAN": 0.71, "PBEsol": 0.56}, "principal_values_in_HSE06_MHz": [33.9, 32.6, 31.5]}, {"nucleus": "¹⁷O", "count": 1, "place_Å": "-0.28 1.77 -0.61", "from_the_nearest_atom_with_the_most_spin_Å": 1.33, "neighbours": "1 N at 1.33 Å and 2 Hf at 2.14 to 2.15 Å", "spin_on_each_atom": {"HSE06": 0.178, "DD-PBE0": 0.18, "r²SCAN": 0.178, "PBEsol": 0.195}, "spin_in_its_sphere_in_HSE06": {"s": 0.002, "p": 0.137}, "isotropic_a_MHz": {"HSE06": -13.8, "DD-PBE0": -12.6, "r²SCAN": -26.7, "PBEsol": -5.93}, "core's_part_of_a_in_HSE06_MHz": 25.0, "axial_b_MHz": {"HSE06": -32.5, "DD-PBE0": -32.6, "r²SCAN": -31.8, "PBEsol": -33.5}, "principal_values_in_HSE06_MHz": [-78.7, 19.7, 17.6], "axis_of_b_in_HSE06": "0.91 0.01 -0.41", "quadrupole_coupling_eQVzz/h_MHz": {"HSE06": -10.9, "DD-PBE0": -10.9, "r²SCAN": -10.9, "PBEsol": -10.1}, "η_in_HSE06": 0.92}, {"nucleus": "¹⁷⁷Hf", "count": 1, "place_Å": "-2.17 2.44 0.13", "from_the_nearest_atom_with_the_most_spin_Å": 2.77, "neighbours": "7 O at 2.03 to 2.36 Å and 1 N at 2.77 Å", "spin_on_each_atom": {"HSE06": 0.013, "DD-PBE0": 0.013, "r²SCAN": 0.014, "PBEsol": 0.018}, "spin_in_its_sphere_in_HSE06": {"s": 0.001, "p": 0.001, "d": 0.011}, "isotropic_a_MHz": {"HSE06": 22.2, "DD-PBE0": 23.0, "r²SCAN": 23.3, "PBEsol": 28.5}, "axial_b_MHz": {"HSE06": 2.62, "DD-PBE0": 2.68, "r²SCAN": 2.47, "PBEsol": 3.13}, "principal_values_in_HSE06_MHz": [27.5, 20.0, 19.2], "axis_of_b_in_HSE06": "0.95 0.04 -0.32"}, {"nucleus": "¹⁷⁷Hf", "count": 1, "place_Å": "0.54 2.94 -2.21", "from_the_nearest_atom_with_the_most_spin_Å": 3.07, "neighbours": "7 O at 2.00 to 2.19 Å", "spin_on_each_atom": {"HSE06": 0.009, "DD-PBE0": 0.009, "r²SCAN": 0.009, "PBEsol": 0.01}, "spin_in_its_sphere_in_HSE06": {"p": 0.001, "d": 0.008}, "isotropic_a_MHz": {"HSE06": 19.8, "DD-PBE0": 20.0, "r²SCAN": 19.5, "PBEsol": 19.2}, "axial_b_MHz": {"HSE06": 2.51, "DD-PBE0": 2.56, "r²SCAN": 2.44, "PBEsol": 2.81}, "principal_values_in_HSE06_MHz": [24.9, 17.5, 17.2], "axis_of_b_in_HSE06": "-0.31 -0.66 0.69"}, {"nucleus": "¹⁷⁷Hf", "count": 1, "place_Å": "-1.72 0.10 -2.59", "from_the_nearest_atom_with_the_most_spin_Å": 2.32, "neighbours": "6 O at 2.03 to 2.21 Å and 1 N at 2.32 Å", "spin_on_each_atom": {"HSE06": -0.001, "DD-PBE0": -0.001, "r²SCAN": -0.002, "PBEsol": 0.003}, "spin_in_its_sphere_in_HSE06": {"d": -0.003}, "isotropic_a_MHz": {"HSE06": -13.2, "DD-PBE0": -12.8, "r²SCAN": -14.3, "PBEsol": -10.1}, "axial_b_MHz": {"HSE06": -1.07, "DD-PBE0": -1.05, "r²SCAN": -1.05, "PBEsol": -0.93}, "principal_values_in_HSE06_MHz": [-15.3, -13.1, -11.2]}, {"nucleus": "¹⁷O", "count": 1, "place_Å": "-1.16 -1.23 1.25", "from_the_nearest_atom_with_the_most_spin_Å": 2.68, "neighbours": "1 Si at 1.85 Å and 3 Hf at 2.21 to 2.49 Å", "spin_on_each_atom": {"HSE06": 0.013, "DD-PBE0": 0.013, "r²SCAN": 0.014, "PBEsol": 0.015}, "spin_in_its_sphere_in_HSE06": {"s": 0.001, "p": 0.009}, "isotropic_a_MHz": {"HSE06": -5.06, "DD-PBE0": -4.97, "r²SCAN": -5.41, "PBEsol": -3.98}, "core's_part_of_a_in_HSE06_MHz": 1.55, "axial_b_MHz": {"HSE06": -2.35, "DD-PBE0": -2.37, "r²SCAN": -2.61, "PBEsol": -2.54}, "principal_values_in_HSE06_MHz": [-9.75, -2.82, -2.6], "axis_of_b_in_HSE06": "0.06 0.73 -0.68", "quadrupole_coupling_eQVzz/h_MHz": {"HSE06": -3.07, "DD-PBE0": -3.05, "r²SCAN": -3.04, "PBEsol": -2.79}, "η_in_HSE06": 0.34}, {"nucleus": "¹⁷O", "count": 1, "place_Å": "1.15 -1.66 -0.20", "from_the_nearest_atom_with_the_most_spin_Å": 2.68, "neighbours": "1 Si at 1.68 Å and 2 Hf at 2.14 to 2.20 Å", "spin_on_each_atom": {"HSE06": 0.012, "DD-PBE0": 0.013, "r²SCAN": 0.014, "PBEsol": 0.017}, "spin_in_its_sphere_in_HSE06": {"s": 0.001, "p": 0.01}, "isotropic_a_MHz": {"HSE06": -4.25, "DD-PBE0": -4.21, "r²SCAN": -4.84, "PBEsol": -4.1}, "core's_part_of_a_in_HSE06_MHz": 1.59, "axial_b_MHz": {"HSE06": -2.33, "DD-PBE0": -2.37, "r²SCAN": -2.66, "PBEsol": -2.87}, "principal_values_in_HSE06_MHz": [-8.91, -1.96, -1.89], "axis_of_b_in_HSE06": "-0.32 0.82 -0.48", "quadrupole_coupling_eQVzz/h_MHz": {"HSE06": -3.73, "DD-PBE0": -3.71, "r²SCAN": -3.52, "PBEsol": -3.42}, "η_in_HSE06": 0.7}], "agreement_between_methods": {"about": "Each is against HSE06. The overlap is 1 − Σ|s − s′|/Σ(|s| + |s′|) over all atoms, and is 1 where their spins are the same. The counts and the mean are over the shells above that have a principal value of 5 MHz or more in HSE06, and the mean is of the changes' sizes, in the principal value whose axis lies nearest to that of HSE06's largest. DD-PBE0 has nearly HSE06's share of exact exchange in this host, so their agreement is little test.", "DD-PBE0": {"overlap_of_the_atoms'_spins": 0.99, "shells_with_the_same_sign_of_a": "8 of 8", "same_strongest_shell": true, "mean_change_in_the_largest_principal_value_percent": 2}, "r²SCAN": {"overlap_of_the_atoms'_spins": 0.98, "shells_with_the_same_sign_of_a": "8 of 8", "same_strongest_shell": true, "mean_change_in_the_largest_principal_value_percent": 10}, "PBEsol": {"overlap_of_the_atoms'_spins": 0.92, "shells_with_the_same_sign_of_a": "8 of 8", "same_strongest_shell": true, "mean_change_in_the_largest_principal_value_percent": 13}}, "host_crystal": {"space_group": "P2_1/c", "primitive_cell_Å": ["5.1136 0.0000 -0.0068", "0.0000 5.1816 0.0000", "-0.8647 0.0000 5.2237"], "supercell_matrix": [[-1, 2, -1], [1, 2, 1], [2, -1, -1]], "nearest_image_Å": 12.4}, "run_times": ["a rough start in PBEsol or PBEsol+U, an HSE06 relaxation, and the couplings in HSE06 and then in the three other methods, in VASP (145 atoms): 7,760 s on 16 vCPUs (AMD EPYC)."]}